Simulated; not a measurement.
{"formula": "NaSi3BO8", "space_group": "P-1", "property": "lattice thermal conductivity", "of": {"temperature_K": 300}, "method": {"name": "the phonons' Boltzmann equation with three-phonon, four-phonon and isotope scattering, and wave-like tunnelling between branches, on forces from r²SCAN", "program": "The DFT code, phono3py 4.13 and FourPhonon 1.3, with our own scripts for the force constants", "known_error": "In our test of r²SCAN near 300 K on 44 crystals that are bonded in three dimensions, it lay typically 13% above single crystals' measured values and 50% above polycrystals', and one in ten was off by a factor of 2."}, "notes": ["The conductivity is a mean over directions, for the perfect lattice as it is at 0 K, whether or not that survives to this temperature.", "The force constants were fitted to the forces in 142 randomly displaced supercells, with Born charges found by perturbation theory with r²SCAN.", "The strongest bonds set the cubic forces' share, which says little of a loosely held atom.", "The carriers' medians are weighted by the heat that each mode carries, and that of the free path needn't be the product of the other two. These medians follow whichever modes still carry the heat, so more scattering can raise them.", "Branches are counted from the lowest at each wavevector.", "The phonons' mesh has 245 wavevectors, and a listed mode's share of the heat is that of all its equivalent wavevectors together. The modes nearest Γ also stand for the longer waves that the mesh misses, so their shares, and those of the lowest frequencies, depend on the mesh. The four-phonon rates are sampled at random, so the lifetime and share of a mode that is scattered mostly that way can be far off.", "Tunnelling between branches is in the conductivity, and is left out of the shares of the heat and of the medians.", "An element's sites are numbered in the order in which the structure lists them.", "Wavevectors q are in the reciprocal axes of the conventional cell.", "The remaining notes are on the crystal's structure and ground state.", "The gap in r²SCAN is typically 20 to 30% too narrow, by our tests."], "values": {"conductivity_W_per_m_K": 3.8, "conductivity_by_axis_W_per_m_K": {"a": 4.2, "b": 4.0, "c": 3.8}, "principal_conductivities_W_per_m_K": [2.7, 3.8, 4.9], "isotopically_pure_conductivity_W_per_m_K": 3.8, "conductivity_in_100_nm_grains_W_per_m_K": 2.9, "conductivity_by_axis_within_one_100_nm_grain_W_per_m_K": {"a": 3.2, "b": 3.0, "c": 3.0}, "frequency_below_which_heat_is_carried_in_100_nm_grains_cm-1": {"50%": 79, "90%": 435}, "percent_of_heat_by_the_lowest_three_branches_in_100_nm_grains": 55, "lattice_thermal_diffusivity_mm2_per_s": 1.7, "isochoric_heat_capacity_MJ_per_m3_K": 2.18, "heat_carriers": {"median_free_path_nm": 33, "median_speed_km_per_s": 3.7, "median_lifetime_ps": 6.9, "percent_of_heat_capacity_that_carries_half_the_heat": 0.44}, "frequency_below_which_heat_is_carried_cm-1": {"50%": 67, "90%": 381}, "percent_of_heat_by_frequency_cm-1": {"0 to 50": 28, "50 to 100": 39, "100 to 150": 6, "150 to 200": 5, "200 to 250": 4, "250 to 300": 3, "300 to 350": 2, "350 to 400": 3, "400 to 450": 2, "450 to 500": 2, "over 500": 5}, "percent_of_heat_by_branch": {"1": 18, "2": 32, "3": 17, "4": 1, "5": 1, "6": 1, "7 to 78": 30}, "modes_that_carry_the_most_heat": [{"branch": 3, "at": "q = (1/7, −1/7, 0)", "equivalent_wavevectors": 2, "frequency_cm-1": 63, "speed_km_per_s": 7.8, "lifetime_ps": 14, "percent_of_heat": 5.3}, {"branch": 2, "at": "q = (1/7, −1/7, 0)", "equivalent_wavevectors": 2, "frequency_cm-1": 45, "speed_km_per_s": 5.9, "lifetime_ps": 23, "percent_of_heat": 4.8}, {"branch": 2, "at": "q = (0, 1/7, 0)", "equivalent_wavevectors": 2, "frequency_cm-1": 36, "speed_km_per_s": 4.5, "lifetime_ps": 29, "percent_of_heat": 3.5}, {"branch": 2, "at": "q = (1/7, 0, 0)", "equivalent_wavevectors": 2, "frequency_cm-1": 31, "speed_km_per_s": 4.1, "lifetime_ps": 33, "percent_of_heat": 3.2}, {"branch": 3, "at": "q = (1/7, 0, 0)", "equivalent_wavevectors": 2, "frequency_cm-1": 66, "speed_km_per_s": 7.7, "lifetime_ps": 8.6, "percent_of_heat": 3.0}, {"branch": 2, "at": "q = (0, 1/7, −1/5)", "equivalent_wavevectors": 2, "frequency_cm-1": 40, "speed_km_per_s": 4.0, "lifetime_ps": 23, "percent_of_heat": 2.7}, {"branch": 2, "at": "q = (0, 0, 1/5)", "equivalent_wavevectors": 2, "frequency_cm-1": 47, "speed_km_per_s": 4.4, "lifetime_ps": 19, "percent_of_heat": 2.5}, {"branch": 2, "at": "q = (1/7, 0, −1/5)", "equivalent_wavevectors": 2, "frequency_cm-1": 54, "speed_km_per_s": 5.2, "lifetime_ps": 13, "percent_of_heat": 2.4}], "heat_capacity_weighted_anharmonic_linewidth_percent_of_frequency": 2.6, "cubic_forces_at_classical_thermal_displacements_percent_of_harmonic": 13, "four_phonon_percent_of_heat_carrying_phonons_scattering": 15, "tunnelling_percent_of_conductivity": 16}, "structure": {"cell": {"a": 6.818, "b": 7.194, "c": 7.441, "alpha": 115.37, "beta": 100.68, "gamma": 107.03}, "sites": [["Na", "2i", 0.1322, 0.2629, 0.2483], ["Si", "2i", 0.2096, 0.8161, 0.1964], ["Si", "2i", 0.3192, 0.8028, 0.6009], ["Si", "2i", 0.3541, 0.5471, 0.8192], ["B", "2i", 0.2216, 0.173, 0.8523], ["O", "2i", 0.0035, 0.143, 0.8722], ["O", "2i", 0.2035, 0.7085, 0.3491], ["O", "2i", 0.2119, 0.9427, 0.7492], ["O", "2i", 0.2349, 0.6506, 0.982], ["O", "2i", 0.2721, 0.2801, 0.7303], ["O", "2i", 0.2748, 0.571, 0.6101], ["O", "2i", 0.3827, 0.3103, 0.0735], ["O", "2i", 0.4181, 0.0619, 0.3256]], "relaxed_in": "r²SCAN", "starting_structure": "a measured one from the Crystallography Open Database"}, "ground_state": {"method": "r²SCAN", "program": "dft", "energy_above_hull_meV_per_atom": 0, "magnetic_order": "none"}, "notes_on_the_results": {"notes": ["The direction of the lowest principal value lies 32° from the normal to a and c.", "The conductivity would be 18% higher without four-phonon scattering, and unchanged in the relaxation-time approximation.", "Our own correction for the longest sound waves, which phono3py's mesh samples poorly, gives 16% of the conductivity.", "The grains' walls are taken to scatter every phonon. The conductivity in grains includes 0.60 W/(m K) of tunnelling, which was calculated again with the walls' scattering added to the modes' widths. The values by axis within one grain include tunnelling.", "Tunnelling isn't calculated again for the mean values without four-phonon scattering and with one isotope of each element, but is held at 0.60 W/(m K).", "By the fitted force constants, the lowest optical mode at Γ is 85 cm⁻¹, with 58% of its kinetic energy on Na and 34% on O; and the lowest mode of the waves that double the cell, at q = (1/2, 0, 0), is 50 cm⁻¹, with 51% of its kinetic energy on O (12% on O3 and 10% on O4) and 41% on Na. A mode can be low because its atoms are heavy, so these shares needn't show which atom is held most loosely.", "A separate calculation of its harmonic spectrum, by frozen waves, found no imaginary mode at its own wavevectors."]}, "run_times": {"this_property": ["Drawing of randomly displaced supercells: 11 s on 4 vCPUs (Intel Xeon).", "r²SCAN single point, 144 runs: from 5 s (78 atoms, 4 k-points) to 22 s (130 atoms, 9 k-points) on 16 vCPUs (AMD EPYC), summing to 23 min.", "r²SCAN single point, 2 runs (78 atoms, 2 k-points): 12 s each on 4 vCPUs (AMD EPYC).", "r²SCAN DFPT permittivity and Born charges with their ground state (26 atoms, 36 k-points, further k-points of its own for the field's response): 21 s on 16 vCPUs (AMD EPYC).", "phono3py and FourPhonon, phonon Boltzmann transport with three-phonon scattering and randomly sampled four-phonon processes, after a fit of force constants to given forces (26 atoms, 245 three-phonon q-points): 33 min on 16 vCPUs (AMD EPYC).", "Together these used 15 vCPU-hours."]}}